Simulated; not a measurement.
{"formula": "AcScZn2Al2", "space_group": "P-3m1", "property": "relaxed structure and formation energy", "method": {"name": "r²SCAN", "program": "dft", "known_error": "On alloys and other crystals with few anions or none in our tests, it missed measured formation enthalpies by 0.05 eV per atom and volumes by 1.5% on average."}, "notes": ["A learned potential took the relaxation's first steps, and DFT finished it. No distortion of lower symmetry was looked for, except any that an order of spins or orbitals brings, so the crystal may be unstable against one.", "The values with spin–orbit coupling rest on a further run, with no atom moved and the spins started along c. All the others leave it out.", "The hull is built from a list of measured and predicted phases of these elements, in the same method. Most of those were relaxed by a learned potential and then loosely by DFT, which in a few left the potential's cell as it was.", "In our tests the cohesive energies of 22 transition metals missed by 0.4 eV per atom on average, and a compound carries its elements' errors in proportion.", "The states at the Fermi level are averaged over about 0.1 eV.", "Our list of phases has no other structure of this formula, so none was compared.", "Actinium has no stable isotope, so this crystal is radioactive."], "caution": "Some of these results are doubtful; see the notes after them.", "values": {"formation_energy_eV_per_atom": -0.47, "energy_above_hull_meV_per_atom": 0, "cohesive_energy_eV_per_atom": 3.42, "band_gap_eV": 0.0, "states_at_fermi_level_per_eV_per_atom": 0.49, "unenhanced_sommerfeld_coefficient_mJ_per_K2_per_mol_of_atoms": 1.15, "density_g_per_cm3": 5.78, "volume_Å3_per_atom": 21.87, "magnetic_order": "ferromagnetic", "kind_of_order_is_decided_in_this_method": false, "net_moment_μB_per_formula_unit": 0.37, "formation_energy_with_spin_orbit_eV_per_atom": -0.471, "band_gap_with_spin_orbit_eV": 0.0, "dimensions_of_bonding": 3, "is_polar": false, "nearest_neighbours_Å": {"Zn–Al": 2.56, "Sc–Zn": 2.93, "Ac–Al": 3.46}, "neighbours": {"Ac": "6 Al at 3.46 Å, 6 Zn at 3.53 Å and 2 Sc at 3.85 Å", "Sc": "6 Zn at 2.93 Å, 6 Al at 2.98 Å and 2 Ac at 3.85 Å", "Zn": "4 Al (3 at 2.56 and 1 at 2.94 Å), 3 Sc at 2.93 Å and 3 Ac at 3.53 Å", "Al": "4 Zn (3 at 2.56 and 1 at 2.94 Å), 3 Sc at 2.98 Å and 3 Ac at 3.46 Å"}, "shortest_distances_of_other_pairs_Å": {"Zn–Zn": 3.82, "Al–Al": 3.98}, "lowest_mixture_of_other_formulas": [{"formula": "AcAl2", "space_group": "P6/mmm", "share_of_atoms": 0.333, "formation_energy_eV_per_atom": -0.469, "structure_is_by_analogy": true}, {"formula": "AcScZn4", "space_group": "P6/mmm", "share_of_atoms": 0.333, "formation_energy_eV_per_atom": -0.399, "structure_is_by_analogy": true}, {"formula": "ScZnAl", "space_group": "P6_3mc", "share_of_atoms": 0.333, "formation_energy_eV_per_atom": -0.489, "structure_is_from": "our own calculations"}], "energy_above_that_mixture_meV_per_atom": -18}, "structure": {"cell": {"a": 4.434, "c": 7.707}, "sites": [["Ac", "1a", 0, 0, 0], ["Sc", "1b", 0, 0, 0.5], ["Zn", "2d", "1/3", "2/3", 0.3161], ["Al", "2d", "1/3", "2/3", 0.6977]], "relaxed_in": "r²SCAN", "before_relaxation": {"source": "a calculated one from the Alexandria database", "space_group": "P-3m1", "cell": {"a": 4.454, "c": 7.713}, "sites": [["Ac", "1a", 0, 0, 0], ["Sc", "1b", 0, 0, 0.5], ["Zn", "2d", "1/3", "2/3", 0.3131], ["Al", "2d", "1/3", "2/3", 0.7]]}}, "notes_on_the_results": {"notes": ["The formation energy is relative to fcc Ac, hcp Sc (ferromagnetic in r²SCAN, unlike the real metal; the moments lower that metal by about 40 meV per Sc atom), hcp Zn and fcc Al.", "The magnetic order is undecided, since the lowest states are too close to rank with confidence. DFT often gives a metal weak moments that the real one lacks, so this one's may not be real.", "Its states at the Fermi level have no value with spin–orbit coupling, since the ground state and the further runs with it and without it don't all have the same net moment, which may or may not be the coupling's doing."]}, "run_times": {"relaxation_and_ground_state": ["The learned potential PET-MAD, first guess at the structure, which DFT may not use (6 atoms): 8 s on 4 vCPUs (AMD EPYC).", "r²SCAN single point, 8 runs: from 6 s (6 atoms, 288 k-points, light settings) to 79 s (6 atoms, 847 k-points, spin-polarised) on 4 vCPUs, summing to 3.6 min.", "r²SCAN single point, 2 runs (12 atoms, 144 k-points, spin-polarised, light settings): 17 to 26 s each on 16 vCPUs.", "r²SCAN relaxation (6 atoms, 375 k-points, 5 steps): 19 s on 4 vCPUs (AMD EPYC).", "r²SCAN relaxation (6 atoms, 847 k-points, 4 steps): 19 s on 16 vCPUs (Intel Xeon).", "r²SCAN single point with band energies (6 atoms, 847 k-points, bands at 202 k-points, spin-polarised): 19 s on 16 vCPUs (Intel Xeon).", "r²SCAN single point with density of states, 2 runs (6 atoms, 196 k-points, 1,568-point k-mesh for the density of states, spin-polarised): 12 to 15 s each on 16 vCPUs (Intel Xeon).", "r²SCAN+SOC single point with density of states (6 atoms, 196 k-points, 1,568-point k-mesh for the density of states): 83 s on 16 vCPUs (Intel Xeon).", "Together these used 67 vCPU-minutes."]}}